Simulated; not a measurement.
{"formula": "Mn3FeAs2", "space_group": "Ibam", "property": "orbital make-up of the electronic states", "method": {"name": "r²SCAN, with Löwdin's projections of the states", "program": "our DFT code", "known_error": "In our tests on 61 crystals, our DFT code and VASP agreed within 0.05 eV on a centre and 1 point on a share nine times in ten, but another choice of orbitals often changes a share by 10 to 60% of itself, and typically moves a centre by 0.1 eV, or by 0.3 for an early metal's d and 0.7 for a metal's p."}, "notes": ["Our DFT code projects the states on free atoms' orbitals, made orthogonal by Löwdin's method, and our own script averages over energy, so counts and shares are approximate.", "A shell's centre is the mean energy of the middle 80% of its filled states, over all its element's atoms, and its marks are the means around their 10% and 90% points. Its count includes its share of the bonds, so a formally empty shell has one too.", "Energies are from the Fermi level, and states are counted down to −12 eV, or −17 for As 4s and As 4p. A shell may have gaps between its marks, so its centre is a mean and needn't be a level. Weight in a distant band can pull a mark far out, and the centre too.", "Densities of states are of both spins, and are converged to about 5%, except beside narrow peaks and in dips. Those at the Fermi level are averaged over about 0.1 eV, so beside a steep edge they take in its tail.", "The rest of the states lies in shells that aren't named, such as most elements' outer s, or in no orbital, as between the atoms. Most metals' empty p shells aren't projected on, so their neighbours' counts and shares take in part of that weight.", "The remaining notes are on the crystal's structure and ground state.", "r²SCAN puts the magnetic metals Cr, Fe and Co too low in energy beside many of their compounds, so one that has been made can seem unstable, most of all where that element is among its competing phases.", "r²SCAN can give a metal moments that are too large, or that the real one lacks, and can choose the wrong order.", "r²SCAN's large moments on Mn made several metals' volumes over 5% too large in our tests."], "values": {"filled_shells": {"Mn 3d": {"electrons_per_atom": 5.6, "centre_eV": -3.28, "lower_mark_eV": -5.1, "upper_mark_eV": -1.1}, "Fe 3d": {"electrons_per_atom": 6.8, "centre_eV": -2.61, "lower_mark_eV": -4.7, "upper_mark_eV": -0.7}, "As 4s": {"electrons_per_atom": 1.7, "centre_eV": -12.27, "lower_mark_eV": -13.1, "upper_mark_eV": -7.9}, "As 4p": {"electrons_per_atom": 4.2, "centre_eV": -4.41, "lower_mark_eV": -6.6, "upper_mark_eV": -1.3}}, "states_at_the_fermi_level_per_eV_per_atom": 0.31, "mean_states_per_eV_per_atom_in_ranges_from_the_fermi_level": {"−1.5 to 0 eV": 0.62, "−0.3 to 0 eV": 0.36, "0 to 0.3 eV": 0.22, "0 to 1.5 eV": 0.71}, "shares_at_the_fermi_level_percent": {"Mn 3d": 49, "Fe 3d": 28, "As 4p": 13, "the rest": 9}, "states_at_the_fermi_level_per_eV_per_atom_of_its_element": {"Mn 3d": 0.3, "Fe 3d": 0.52, "As 4s": 0.004, "As 4p": 0.13}}, "structure": {"cell": {"a": 5.33, "b": 12.716, "c": 5.331}, "sites": [["Mn", "4a", 0, 0, 0.25], ["Mn", "8j", 0.2526, 0.3341, 0], ["Fe", "4b", 0.5, 0, 0.25], ["As", "8j", 0.2562, 0.1343, 0]], "relaxed_in": "r²SCAN", "starting_structure": "a calculated one from the Alexandria database"}, "ground_state": {"method": "r²SCAN", "program": "our DFT code", "energy_above_hull_meV_per_atom": 16, "magnetic_order": "antiferromagnetic"}, "notes_on_the_results": {"notes": ["Within 1.5 eV of the Fermi level the density of states, per eV and atom and averaged over about 0.1 eV, is highest (1.38) at +1.35 eV. Within 1.5 eV of the Fermi level it is lowest (0.14) at +0.35 eV."]}, "run_times": {"this_property": ["Our DFT code, r²SCAN single point with density of states (24 atoms, 147 k-points, 1,014-point k-mesh for the density of states, spin-polarised): 87 s on 16 vCPUs (AMD EPYC)."]}}